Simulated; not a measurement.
{"material": "P4₁2₁2 SiO₂(001) on Fm-3m TiC(100)", "what": "A dielectric film's permittivity, and the inverse capacitance of its ideal interface, calculated in r²SCAN+rVV10", "check_against_measurements": "The interface capacitance from this method failed its check against measurements, so it is only an ideal, abrupt interface's and shouldn't be taken for a real device's. On six measured capacitors it did worse than guessing, being about 60 m²/F too low for two of amorphous Al₂O₃, for which sapphire stood in, and from 7 too low to 9 too high for the others. The permittivities were far better than guessing, but also missed the bars that were set beforehand: the static one through a few crystals with soft modes, and the electronic one narrowly.", "cell": {"method": "Both lattices are from r²SCAN+rVV10 in VASP, and the electrode is strained to fit the film. This is the pair's smallest fit, whose faces needn't be those that would grow. The learned potential PET-MAD, with D3's dispersion, relaxed 32 placings and chose the endings and how the two lie. r²SCAN+rVV10 in our DFT code then relaxed the stack to 0.01 eV/Å, within any symmetry that it nearly had, and with the electrode's last 3 Å held where that potential left it. The DFT runs have no spin. It wasn't searched for unstable modes, and nothing tests whether the two would react.", "film": {"bulk_lattice_lengths_A": [4.954, 4.954, 6.855], "atoms": 90, "thickness_between_outer_atoms_A": 25.7, "plane_at_the_interface_before_relaxing": "2 O"}, "electrode": {"bulk_lattice_lengths_A": [4.326, 4.326, 4.326], "atoms": 50, "thickness_between_outer_atoms_A": 8.8, "plane_at_the_interface_before_relaxing": "5 Ti and 5 C", "strain_in_the_plane": "+2.4% and +2.4%"}, "shortest_distance_across": "1.85 Å, from the electrode's C to the film's Si"}, "with_frozen_ions": {"method": "r²SCAN+rVV10, with electrons and then holes drawn in by a charged sheet over the film. The ions are frozen.", "program": "our DFT code", "no_value": "The gate changed the filling of the film's own levels by more than our limit, which is 2% of the added carriers, with both electrons and holes. That says nothing of a real stack's leakage, since this functional's gaps are too narrow and the levels may belong to the film's cut faces."}, "bulk_crystal": {"method": "The dielectric response of the film's bulk crystal in r²SCAN+rVV10, along the film's normal, at 0 K and in a fixed cell", "program": "our DFT code", "known_error": "Against measurements, the electronic value was 5% too high on average (41 crystals). The static one was a median of 5% off (43), but up to 60% too high where a mode is soft, and over three times too high in rutile.", "pressure_at_this_lattice_GPa": -0.6, "static_permittivity": 3.85, "electronic_permittivity": 2.24}, "structure": {"about": "As relaxed above. The first 90 atoms are the film's.", "cell_in_the_plane_A": [[4.954, 4.954], [-4.954, 4.954]], "symbols": "O Si O O Si O O Si O O Si O O Si O O Si O O Si O O Si O O Si O O Si O O Si O O Si O O Si O O Si O O Si O O Si O O Si O O Si O O Si O O Si O O Si O O Si O O Si O O Si O O Si O O Si O O Si O O Si O O Si O O Si O Ti C Ti C Ti C Ti C Ti C Ti C Ti C Ti C Ti C Ti C Ti C Ti C Ti C Ti C Ti C Ti C Ti C Ti C Ti C Ti C Ti C Ti C Ti C Ti C Ti C", "positions_A": "-1.15 5.83 40.64; -2.62 5.71 40.26; 1.00 4.43 40.45; 1.47 1.97 39.78; 1.52 3.54 39.25; 3.04 3.82 38.80; 0.59 3.61 37.92; 3.95 4.00 37.48; -1.25 5.33 37.09; -1.40 7.85 36.37; -1.57 6.34 35.86; -3.09 6.13 35.37; -0.60 6.07 34.60; 1.04 0.83 34.02; 1.04 4.31 33.58; 1.44 1.83 32.82; 1.51 3.37 32.36; 3.05 3.73 31.99; 0.59 3.59 31.05; 3.96 3.99 30.69; -1.14 5.37 30.21; -1.37 7.91 29.52; -1.54 6.39 29.02; -3.08 6.17 28.60; -0.62 6.19 27.72; 1.07 0.84 27.25; 0.84 4.31 26.71; 1.43 1.84 26.04; 1.43 3.38 25.53; 2.95 3.88 25.28; 0.57 3.48 24.16; 3.92 4.04 24.00; -1.11 5.27 23.25; -1.41 7.86 22.95; -1.51 6.45 22.23; -3.04 6.32 21.74; -0.53 6.50 20.97; -3.77 5.91 20.37; 0.37 4.49 19.67; 1.37 2.07 19.21; 1.13 3.55 18.59; 2.50 4.41 18.40; 0.28 3.37 17.19; 3.77 4.46 17.40; -1.41 8.16 16.45; 0.99 6.62 42.15; 0.56 5.97 40.85; -3.39 4.34 40.23; 0.93 6.77 39.43; -3.46 3.23 39.01; -1.94 3.18 38.46; 0.56 8.83 37.85; -0.92 3.76 37.36; 3.73 5.47 36.88; -1.09 2.96 35.97; -1.46 1.43 35.57; 1.94 6.28 35.15; -0.54 0.96 34.34; 0.88 5.86 34.00; -3.58 4.27 33.58; 1.11 6.77 32.69; -3.43 3.33 32.28; -1.91 3.36 31.76; 0.56 8.79 31.08; -0.93 3.81 30.55; 3.73 5.49 30.15; -1.23 2.94 29.21; -1.49 1.40 28.81; 1.94 6.13 28.34; -0.51 0.95 27.60; 0.86 5.86 27.17; -3.48 4.29 26.82; 1.18 6.79 25.89; -3.40 3.36 25.50; -1.93 3.35 24.85; 0.51 8.88 24.41; -0.94 3.71 23.63; 3.72 5.47 23.30; -1.26 2.84 22.29; -1.45 1.28 21.89; 2.02 5.88 21.34; -0.39 0.83 20.74; 0.80 5.94 20.28; -3.05 4.51 19.91; 1.21 6.97 19.11; -3.43 3.53 18.67; -2.28 3.39 17.54; 0.22 9.23 18.12; -1.13 2.71 16.61; -1.04 1.05 16.78; -2.40 4.89 6.09; -1.41 2.91 6.00; -1.41 2.91 8.15; -2.40 4.89 8.14; -2.41 4.89 10.29; -1.41 2.91 10.30; -1.39 2.91 12.41; -2.38 4.88 12.44; -2.43 4.91 14.48; -1.39 2.93 14.80; 0.57 3.90 6.09; 1.56 1.92 6.00; 1.57 1.92 8.15; 0.57 3.90 8.14; 0.58 3.91 10.29; 1.56 1.91 10.28; 1.57 1.94 12.42; 0.56 3.89 12.45; 0.61 3.96 14.51; 1.56 1.87 14.54; 1.56 6.87 6.09; 2.56 4.89 6.00; 2.56 4.89 8.15; 1.56 6.87 8.14; 1.57 6.87 10.29; 2.55 4.90 10.27; 2.57 4.88 12.42; 1.57 6.89 12.44; 1.53 6.85 14.46; 2.47 4.93 14.49; -0.42 0.93 6.09; 0.57 8.85 6.00; 0.58 8.86 8.15; -0.42 0.93 8.14; -0.41 0.93 10.29; 0.58 8.86 10.28; 0.56 8.84 12.42; -0.43 0.94 12.44; -0.36 0.89 14.51; 0.61 8.89 14.52; -1.41 7.87 6.09; -0.42 5.88 6.00; -0.42 5.88 8.15; -1.41 7.86 8.14; -1.41 7.87 10.29; -0.41 5.88 10.28; -0.44 5.89 12.41; -1.41 7.87 12.40; -1.42 7.83 14.62; -0.40 5.89 14.55"}, "run_times": ["structure search with the learned potential PET-MAD and D3 (140 atoms): 420 s on 16 vCPUs (AMD EPYC).", "r²SCAN+rVV10 relaxation of the stack in our DFT code (140 atoms): 944 s on 16 vCPUs (AMD EPYC).", "r²SCAN+rVV10 gating of the stack with frozen ions in our DFT code, 2 runs (140 atoms): 578 to 598 s each on 16 vCPUs (AMD EPYC).", "r²SCAN+rVV10 dielectric response of the bulk crystal in our DFT code (12 atoms): 39 s on 16 vCPUs (AMD EPYC)."]}